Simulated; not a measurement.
{"material": "amorphous SiO₂/largely crystalline HfO₂ with an oxide layer of 75% Ce and 25% Sc", "family": "dipole layers between amorphous silica and largely crystalline hafnia", "design": {"dopant": "Ce", "codopant": "Sc", "share": 25}, "added_cations_1e14_per_cm2": {"Ce": 5.44, "Sc": 1.81}, "method": "Learned potentials made this structure. NEP89 quenched the two films, and PET-MAD relaxed them, and then, with every mass set to 25 u, melted the middle of the stack at 5000 K, held it at 3200 K for 4.5 ps, cooled it to 1400 K in 9 ps and then to 100 K, and relaxed it. r²SCAN at 500 eV (PAW, Γ point, dipole correction) then relaxed it for up to 12 steps, towards 0.12 eV/Å. Atoms tagged 0 stayed where the potentials put them, and those tagged 2 moved as one body. The undoped stacks' and crystalline oxides' values were calculated beforehand in the DFT code, with the same PAW files. A threshold shift is the vacuum step of a blank, which is the same stack with a layer of HfO₂, less this stack's.", "check_against_measurements": "This method missed its check: for six elements, differences between mean shifts were 0.32 V off, where 0.25 was allowed and predicting no change gives 0.44. That supports a large change's direction, and not its size. The other quantities are unchecked. No measured shift was compared for Ce. Measured with Sc alone, in other stacks: −0.05 V for a whole film of its oxide, with fixed charge taken out (Adachi et al., ECS Transactions 11(4), 157, 2007).", "limits": "There is no silicon channel, gate metal or fixed charge, and the layer was put at the interface by hand. The potentials have no explicit long-range electrostatics. PET-MAD's energies favour large dipoles more than r²SCAN's do, so it probably exaggerates differences between layers. The slab's free faces can set its gap. The melt's height is fixed by an assumed volume for each oxide, which the added thickness mostly repeats.", "note": "This is one small glass. Its step scatters from glass to glass by 0.6 to 1.2 V, depending on the layer, so only the mean of many is a prediction. A state's shares are as the DFT code divides it among the atoms, and another division would give other shares.", "zero_of_the_shifts": "The blank only adds HfO₂ to HfO₂, which should shift nothing, yet its vacuum step lies 0.26 ± 0.05 V from that of the stack with no layer, for an unknown cause. So the zero of these shifts is unsure by about that much, and those from the blank were mostly more negative than the measured ones.", "threshold_shift_of_all_cells_V": {"mean": -0.376, "standard_error": 0.057, "cells": 125, "mean_from_the_stack_with_no_layer": -0.111}, "r2SCAN": {"vacuum_step_hafnia_less_silica_eV": -0.417, "slab_gap_eV": 0.701, "highest_filled_state_shares": {"Si": 0.0, "O": 0.95, "Hf": 0.05, "Ce": 0.0, "Sc": 0.0}, "lowest_empty_state_shares": {"Si": 0.0, "O": 0.03, "Hf": 0.0, "Ce": 0.96, "Sc": 0.0}, "threshold_shift_V": -1.183, "largest_force_left_eV_per_angstrom": 0.106, "dopants": {"Ce": {"effective_coordination_number": 5.42, "oxygen_bond_angstrom": 2.259, "share_of_its_oxygens_on_Si": 0.57, "share_of_its_oxygens_on_Hf": 0.43}, "Sc": {"effective_coordination_number": 4.32, "oxygen_bond_angstrom": 2.03, "share_of_its_oxygens_on_Si": 0.56, "share_of_its_oxygens_on_Hf": 0.44}}, "Si_O_Si_bridges": 38, "oxygens_on_one_Si": 20, "O_O_bonds": 0}, "structure_from_the_learned_potentials": {"cell_angstrom": [10.5, 10.5, 29.0], "elements": "Si Si Si Si O Si O O O O O O O O Si O Si O O O O Si Si O Si O Si Si O Si O Si O O Si O O Si Si O Si O O O Si O Si O O O O O O O O Si O O O Si O O O O O O Si O O O Si O O O O Hf Hf Hf O O Hf O Hf O Hf O O Hf O O Hf Hf O O Hf Hf O O Hf Hf O O O O Hf O O Hf O Hf O O Hf O O O O O O O Hf O O O O Hf Hf O O O O O Hf Hf O O O O O O O O Hf Hf Ce O O O O O O O Ce Ce Sc Ce O Ce O O O Sc Ce O O O O", "tags": "10110101010010101001100110010000001010010001110011011111001011010101111012222222211112211112212111111122111221212121221211121121221112221212222211111111111111111111111", "positions_angstrom": [[2.701, 5.368, 13.404], [0.029, 0.477, 6.076], [6.901, 0.724, 9.933], [1.841, 0.534, 9.747], [0.359, 4.674, 5.436], [7.564, 1.505, 12.933], [9.82, 3.483, 7.458], [8.262, 0.246, 13.695], [0.684, 6.24, 7.646], [9.014, 4.709, 14.242], [0.181, 1.954, 5.424], [3.672, 9.9, 7.728], [10.085, 7.23, 10.001], [10.15, 7.222, 5.447], [5.157, 3.428, 9.256], [7.643, 7.976, 5.525], [10.404, 5.961, 9.025], [6.54, 6.491, 7.323], [8.519, 3.264, 5.156], [5.73, 10.188, 9.507], [7.616, 10.433, 16.329], [5.299, 6.483, 8.335], [2.772, 0.63, 7.126], [6.904, 0.926, 11.541], [8.905, 6.919, 11.11], [7.267, 3.893, 7.378], [9.726, 9.904, 8.596], [2.751, 9.922, 15.526], [4.418, 3.445, 7.827], [9.18, 8.419, 5.952], [9.658, 9.838, 5.276], [4.358, 3.107, 6.257], [4.987, 6.878, 5.245], [2.139, 1.494, 8.354], [8.25, 3.903, 11.387], [1.559, 10.446, 6.284], [3.217, 6.059, 14.732], [0.732, 6.16, 6.016], [6.57, 6.749, 5.735], [4.838, 7.83, 9.231], [3.713, 6.039, 5.907], [9.44, 8.628, 7.571], [3.912, 6.239, 7.511], [6.241, 2.183, 9.337], [4.335, 9.465, 9.158], [4.185, 9.935, 16.469], [8.556, 4.02, 8.333], [9.779, 0.637, 7.52], [3.567, 5.621, 12.006], [6.734, 4.339, 11.801], [2.232, 6.563, 5.514], [1.538, 1.624, 10.88], [5.556, 5.152, 9.331], [7.366, 7.109, 10.653], [8.461, 3.376, 9.828], [7.785, 9.689, 14.844], [7.074, 5.351, 5.085], [8.817, 5.601, 8.656], [8.631, 2.641, 12.353], [9.993, 3.36, 5.847], [0.802, 4.829, 9.784], [3.122, 10.024, 10.116], [3.708, 4.437, 5.559], [0.589, 9.985, 9.453], [3.584, 1.677, 6.168], [5.897, 6.428, 13.615], [7.146, 3.866, 5.753], [4.034, 3.304, 10.391], [1.208, 5.652, 12.868], [8.328, 10.487, 9.436], [8.993, 7.42, 16.162], [5.812, 2.971, 5.523], [2.456, 5.498, 18.242], [0.828, 6.65, 23.862], [7.831, 6.649, 23.855], [4.33, 0.03, 22.385], [6.08, 2.695, 23.485], [7.83, 0.032, 22.386], [6.08, 4.166, 22.092], [9.582, 6.694, 21.9], [9.579, 2.695, 23.492], [2.488, 2.934, 18.217], [4.307, 9.46, 18.612], [9.623, 0.021, 18.358], [1.009, 9.571, 18.311], [6.081, 6.693, 21.9], [9.581, 4.166, 22.101], [0.901, 4.108, 18.672], [5.997, 0.282, 18.289], [4.289, 5.572, 20.18], [7.756, 9.541, 18.426], [7.831, 5.28, 22.382], [7.826, 3.843, 23.912], [0.781, 5.514, 20.231], [0.83, 5.282, 22.388], [7.836, 4.071, 18.584], [0.93, 3.674, 16.19], [5.999, 8.249, 18.102], [9.724, 4.584, 16.099], [2.619, 1.669, 19.839], [2.722, 8.224, 18.19], [6.237, 5.397, 18.443], [2.577, 1.446, 21.903], [2.579, 9.418, 22.101], [9.637, 1.524, 19.786], [0.856, 0.255, 20.227], [9.68, 2.938, 18.3], [0.828, 0.033, 22.388], [6.082, 1.443, 21.902], [6.061, 6.903, 19.76], [2.576, 6.697, 21.904], [2.637, 0.271, 18.421], [4.33, 5.281, 22.384], [6.577, 2.166, 14.071], [4.332, 6.647, 23.858], [6.299, 9.092, 14.6], [9.579, 9.417, 22.096], [4.331, 3.84, 23.911], [4.372, 0.268, 20.279], [6.081, 9.415, 22.096], [6.066, 1.652, 19.822], [6.205, 2.794, 18.076], [4.377, 2.792, 19.922], [0.829, 1.4, 23.863], [7.832, 2.726, 20.069], [9.52, 6.829, 19.673], [2.58, 2.694, 23.488], [0.674, 7.994, 19.612], [7.828, 9.091, 23.913], [0.827, 9.092, 23.913], [7.739, 6.443, 15.939], [7.793, 0.225, 20.17], [2.583, 6.872, 19.724], [2.579, 7.945, 23.489], [4.331, 9.09, 23.912], [0.83, 3.843, 23.915], [7.863, 8.042, 19.878], [7.83, 1.4, 23.862], [4.353, 8.041, 20.082], [4.329, 1.398, 23.857], [2.58, 4.167, 22.099], [9.579, 1.446, 21.906], [6.08, 7.943, 23.485], [9.579, 7.944, 23.486], [6.753, 4.638, 14.804], [9.128, 8.023, 17.673], [9.24, 7.683, 12.45], [10.306, 6.544, 15.676], [3.184, 8.683, 14.559], [7.939, 3.732, 16.474], [5.29, 5.327, 16.03], [8.971, 8.616, 15.066], [5.744, 1.242, 16.146], [2.064, 3.704, 11.088], [10.042, 6.336, 13.586], [5.629, 6.228, 11.566], [1.375, 9.665, 16.342], [4.802, 7.536, 15.295], [0.863, 2.77, 20.174], [2.701, 0.865, 14.805], [2.678, 3.699, 13.472], [2.498, 2.732, 15.25], [4.35, 4.244, 18.132], [7.962, 5.475, 20.233], [9.627, 5.398, 18.105], [4.315, 2.76, 16.142], [9.136, 5.285, 11.557]]}, "structure_after_r2SCAN": {"cell_angstrom": [10.5, 10.5, 29.0], "elements": "Si Si Si Si O Si O O O O O O O O Si O Si O O O O Si Si O Si O Si Si O Si O Si O O Si O O Si Si O Si O O O Si O Si O O O O O O O O Si O O O Si O O O O O O Si O O O Si O O O O Hf Hf Hf O O Hf O Hf O Hf O O Hf O O Hf Hf O O Hf Hf O O Hf Hf O O O O Hf O O Hf O Hf O O Hf O O O O O O O Hf O O O O Hf Hf O O O O O Hf Hf O O O O O O O O Hf Hf Ce O O O O O O O Ce Ce Sc Ce O Ce O O O Sc Ce O O O O", "tags": "10110101010010101001100110010000001010010001110011011111001011010101111012222222211112211112212111111122111221212121221211121121221112221212222211111111111111111111111", "positions_angstrom": [[2.838, 5.37, 13.41], [0.029, 0.477, 6.076], [6.92, 0.738, 9.944], [1.839, 0.546, 9.747], [0.359, 4.674, 5.436], [7.74, 1.547, 12.905], [9.82, 3.483, 7.458], [8.577, 0.341, 13.602], [0.684, 6.24, 7.646], [9.148, 4.853, 14.209], [0.181, 1.954, 5.424], [3.672, 9.9, 7.728], [10.12, 7.25, 9.952], [10.15, 7.222, 5.447], [5.155, 3.43, 9.26], [7.643, 7.976, 5.525], [10.415, 5.945, 9.02], [6.54, 6.491, 7.323], [8.519, 3.264, 5.156], [5.722, 10.206, 9.543], [7.944, 10.582, 16.262], [5.299, 6.483, 8.335], [2.772, 0.63, 7.126], [7.006, 0.968, 11.547], [8.936, 6.976, 11.058], [7.267, 3.893, 7.378], [9.726, 9.904, 8.596], [3.102, 10.096, 15.634], [4.418, 3.445, 7.827], [9.18, 8.419, 5.952], [9.658, 9.838, 5.276], [4.358, 3.107, 6.257], [4.987, 6.878, 5.245], [2.139, 1.494, 8.354], [8.295, 3.947, 11.348], [1.559, 10.446, 6.284], [3.329, 6.335, 14.547], [0.732, 6.16, 6.016], [6.57, 6.749, 5.735], [4.841, 7.846, 9.212], [3.713, 6.039, 5.907], [9.44, 8.628, 7.571], [3.912, 6.239, 7.511], [6.248, 2.195, 9.344], [4.342, 9.48, 9.164], [4.531, 9.771, 16.507], [8.556, 4.02, 8.333], [9.779, 0.637, 7.52], [3.688, 5.524, 11.983], [6.762, 4.341, 11.686], [2.232, 6.563, 5.514], [1.537, 1.645, 10.879], [5.542, 5.158, 9.335], [7.398, 7.175, 10.617], [8.499, 3.367, 9.815], [8.066, 9.836, 14.786], [7.074, 5.351, 5.085], [8.817, 5.601, 8.656], [8.74, 2.732, 12.329], [9.993, 3.36, 5.847], [0.813, 4.823, 9.802], [3.122, 10.039, 10.118], [3.708, 4.437, 5.559], [0.586, 10.0, 9.457], [3.584, 1.677, 6.168], [6.152, 6.472, 13.598], [7.146, 3.866, 5.753], [4.008, 3.278, 10.373], [1.334, 5.513, 12.759], [8.325, 10.479, 9.421], [9.461, 7.573, 16.106], [5.812, 2.971, 5.523], [2.882, 5.494, 18.223], [1.251, 6.56, 23.837], [8.254, 6.56, 23.83], [4.754, -0.059, 22.359], [6.503, 2.606, 23.46], [8.254, -0.057, 22.361], [6.504, 4.076, 22.067], [10.006, 6.605, 21.874], [10.003, 2.605, 23.466], [2.94, 2.909, 17.96], [4.699, 9.412, 18.636], [10.009, 0.118, 18.342], [1.347, 9.557, 18.342], [6.505, 6.604, 21.874], [10.004, 4.076, 22.075], [1.312, 4.109, 18.516], [6.335, 0.317, 18.208], [4.721, 5.518, 20.159], [8.163, 9.572, 18.389], [8.254, 5.191, 22.356], [8.25, 3.753, 23.887], [1.199, 5.451, 20.185], [1.254, 5.193, 22.362], [8.238, 4.047, 18.627], [1.2, 3.911, 16.286], [6.443, 8.303, 18.161], [9.951, 4.792, 16.061], [3.027, 1.64, 19.793], [3.07, 8.221, 18.216], [6.685, 5.446, 18.407], [3.0, 1.356, 21.877], [3.002, 9.329, 22.076], [10.044, 1.548, 19.774], [1.261, 0.212, 20.199], [10.018, 2.977, 18.305], [1.252, -0.057, 22.362], [6.505, 1.353, 21.876], [6.525, 6.912, 19.751], [3.0, 6.607, 21.878], [3.038, 0.251, 18.396], [4.754, 5.192, 22.358], [6.786, 2.144, 14.096], [4.755, 6.558, 23.832], [6.544, 9.355, 14.538], [10.003, 9.328, 22.07], [4.754, 3.751, 23.885], [4.788, 0.214, 20.262], [6.504, 9.325, 22.07], [6.454, 1.612, 19.808], [6.599, 2.822, 18.12], [4.74, 2.755, 19.911], [1.253, 1.311, 23.837], [8.228, 2.679, 20.097], [9.98, 6.773, 19.716], [3.003, 2.605, 23.462], [1.083, 7.98, 19.675], [8.252, 9.002, 23.887], [1.25, 9.003, 23.888], [8.284, 6.468, 16.117], [8.153, 0.167, 20.127], [2.969, 6.844, 19.726], [3.002, 7.856, 23.464], [4.754, 9.0, 23.886], [1.254, 3.753, 23.89], [8.352, 8.008, 19.783], [8.254, 1.31, 23.836], [4.76, 7.974, 20.07], [4.753, 1.309, 23.831], [3.004, 4.078, 22.073], [10.003, 1.356, 21.88], [6.504, 7.854, 23.46], [10.002, 7.854, 23.46], [6.91, 4.806, 15.024], [9.731, 8.218, 17.569], [9.327, 7.74, 12.388], [10.705, 6.683, 15.478], [3.416, 9.07, 14.413], [8.226, 3.841, 16.474], [5.514, 5.881, 16.118], [9.192, 8.693, 14.974], [5.958, 1.263, 16.089], [2.082, 3.714, 11.153], [10.201, 6.378, 13.463], [5.72, 6.229, 11.58], [1.696, 9.804, 16.346], [4.942, 7.765, 15.155], [1.319, 2.738, 20.01], [3.408, 1.156, 15.286], [2.882, 3.761, 13.716], [2.943, 3.02, 15.642], [4.807, 4.3, 18.222], [8.378, 5.432, 20.229], [10.037, 5.457, 18.077], [4.981, 3.232, 16.022], [9.16, 5.344, 11.505]]}, "run_times": ["melt and quench of 2 cells with the learned potential PET-MAD, 64 runs (167 atoms): 2,553 to 7,236 s each on 4 vCPUs (AMD EPYC, Intel Xeon).", "r²SCAN relaxation, 128 runs (167 atoms): 514 to 8,829 s each on 16 vCPUs (AMD EPYC, Intel Xeon).", "HSE06 single point, 4 runs (167 atoms): 463 to 1,348 s each on 16 vCPUs (AMD EPYC, Intel Xeon)."]}